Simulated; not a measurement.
{"formula": "Lu5Pd2Sb", "space_group": "I4/mcm", "property": "Bader charges", "method": {"name": "r²SCAN, with Bader's analysis of an all-electron density by linearised augmented plane waves (LAPW), on the structure that was relaxed by PAW", "program": "The DFT code, after a first analysis in the DFT code", "known_error": "LAPW is used since a first analysis by PAW showed a very flat density between the atoms. There a small change of the density can create, remove or multiply the electrons outside the atoms, and the DFT code warns that even a small error or strain can change an atom's charge by over 1 e. We give no figure for LAPW's own error, and these values are for one functional, one volume and one k-mesh, and for its default basis. A larger basis can still change or remove a faint maximum."}, "notes": ["Sites are numbered by element in the order of the structure's list, and are given only where an element's atoms differ by 0.05 e or more.", "A Bader charge is not an oxidation state: in a salt it's usually smaller, and in an alloy it also counts how the atoms share the space.", "Our own script averages the atoms' charges, and gives any maximum of the density on a bond between two like atoms of a non-metal or metalloid to those atoms.", "Electrons between the atoms, as in an electride, count as an atom's unless the density has a maximum there.", "The values leave out spin–orbit coupling."], "values": {"mean_charges_e": {"Lu": 1.32, "Pd": -2.16, "Sb": -2.18}, "charges_of_unlike_sites_e": {"Lu1": 1.4, "Lu2": 1.3}, "mean_basin_volumes_Å3": {"Lu": 18.1, "Pd": 29.5, "Sb": 39.3}, "electrons_outside_the_atoms_per_formula_unit": 0.1}, "structure": {"cell": {"a": 7.535, "c": 13.363}, "sites": [["Lu", "4c", 0, 0, 0], ["Lu", "16l", 0.155, 0.655, 0.1436], ["Pd", "8h", 0.3623, 0.8623, 0], ["Sb", "4a", 0, 0, 0.25]], "relaxed_in": "r²SCAN", "starting_structure": "a calculated one from the Materials Project"}, "ground_state": {"method": "r²SCAN", "program": "dft", "energy_above_hull_meV_per_atom": 0, "magnetic_order": "none"}, "notes_on_the_results": {"notes": ["The density has maxima away from the nuclei, whose 0.10 electrons per formula unit belong to no atom.", "Those maxima are faint: on the way to a nearby nucleus the density falls by at most 0.16%. The charges of a formula unit's atoms add up to the electrons outside the atoms, and so depend on them too.", "No other run in this record confirms LAPW's figures."]}, "run_times": {"this_property": ["r²SCAN single point with Bader charges (16 atoms, 245 k-points): 74 s on 4 vCPUs (AMD EPYC).", "r²SCAN all-electron LAPW single point with Bader charges (16 atoms, 245 k-points): 9.1 min on 4 vCPUs (Intel Xeon).", "Together these used 41 vCPU-minutes."]}}